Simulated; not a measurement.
{"formula": "MgScInSe3", "space_group": "Cmcm", "property": "effective masses", "method": {"name": "r²SCAN+rVV10 without spin–orbit coupling or phonons, as the bare bands' conductivity masses, averaged over each edge's carriers at 300 K", "program": "The DFT code and BoltzTraP2 26.3.1", "known_error": "In our tests against HSE06 with spin–orbit coupling, r²SCAN's mean masses were 8% off for the electrons of 12 semiconductors and 13% off for the holes of nine, which were mostly too light."}, "notes": ["The layers lie in the ac plane.", "A carrier's mass is the harmonic mean over directions.", "The distance to the next band is the least at one k-point, among the states within 0.1 eV of the edge.", "Spin–orbit coupling on its heavy atoms can change the masses markedly.", "Coordinates of k are in the reciprocal axes of the conventional cell.", "The remaining notes are on the crystal's structure and ground state.", "The gap in r²SCAN+rVV10 is typically 20 to 30% too narrow, by our tests."], "values": {"electron_mass_mₑ": 0.81, "electron_masses_by_direction_mₑ": {"along a": 0.57, "along b": 0.84, "along c": 1.4}, "electron_mass_within_layers_mₑ": 0.8, "electron_density_of_states_mass_mₑ": 2.3, "effective_density_of_conduction_states_at_300_K_per_cm3": 8.5e+19, "conduction_bottom_at": "zone-boundary point k = (0.5, 0.5, 0.5)", "distance_to_the_next_conduction_band_eV": 0.0, "hole_mass_mₑ": 1.1, "hole_masses_by_direction_mₑ": {"along c": 0.64, "along b": 1.4, "along a": 1.8}, "hole_mass_within_layers_mₑ": 0.95, "hole_density_of_states_mass_mₑ": 2.0, "effective_density_of_valence_states_at_300_K_per_cm3": 7.3e+19, "valence_top_at": "near k = (0.07, 1, 0)", "distance_to_the_next_valence_band_eV": 0.21}, "structure": {"cell": {"a": 3.976, "b": 14.07, "c": 10.721}, "sites": [["Mg", "4c", 0, 0.4353, 0.25], ["Sc", "4a", 0, 0, 0], ["In", "4c", 0, 0.7221, 0.25], ["Se", "4c", 0, 0.0531, 0.25], ["Se", "8f", 0, 0.369, 0.0343]], "relaxed_in": "r²SCAN+rVV10", "starting_structure": "a calculated one from the Open Quantum Materials Database"}, "ground_state": {"method": "r²SCAN+rVV10", "program": "dft", "energy_above_hull_meV_per_atom": 120, "magnetic_order": "none"}, "notes_on_the_results": {"notes": ["Two bands meet at the conduction bottom, to within 5 meV."]}, "run_times": {"this_property": ["r²SCAN+rVV10 single point with band energies, 6 runs (12 atoms, 48 k-points): from 10 s (bands at 48 k-points) to 20 s (bands at 320 k-points) on 16 vCPUs (AMD EPYC), summing to 90 s.", "r²SCAN+rVV10 single point with band energies (12 atoms, 48 k-points, bands at 2 k-points): 11 s on 4 vCPUs (Intel Xeon).", "BoltzTraP2, band interpolation and Boltzmann transport (12 atoms, 8 bands, 779 irreducible k-points): 24 s on 4 vCPUs (AMD EPYC).", "Together these used 26 vCPU-minutes."]}}